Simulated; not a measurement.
{"material": "amorphous Si₄₉Na₃₁Ge₁₄Al₆ oxide", "family": "silicate glasses and oxynitrides", "design": {"base": "Si", "second": "Al", "second_percent": 6, "third": "Ge", "third_percent": 14, "fourth": "Na", "fourth_percent": 31, "nitrogen": 0}, "nominal_atomic_percent": {"Al": 2.4, "Ge": 5.59, "Na": 12.38, "O": 60.08, "Si": 19.56}, "method": "The learned potential PET-MAD-S 1.6 cooled 6 melts of about 100 atoms (starting temperature 3700 to 4000 K) at 82 to 88 K/ps, with its pressure corrected to DFT's, to 45% of their starting temperature, and then to 300 K in a few ps. r²SCAN+rVV10 then relaxed each glass's atoms and volume at 0 K. Springs kept the hot anions from pairing. So fast a quench leaves more disorder than a real glass has, and the composition may really crystallise or unmix. VASP then calculated the cells in r²SCAN+rVV10 at one k-point, without spin. A cell counts as relaxed if no force is over 0.15 eV/Å. A learned potential proposes how the ions follow a strain or a field, and directions in which it slides are pinned. That can leave one cell's modulus a fifth too high. The moduli are Voigt's averages, an upper bound. Neighbours are counted within 1.32 times the cation's usual distance to its three nearest anions, and their means are over the cations. The mean bond length averages each kind of bond's median. The formation energy is from the elements' crystals and molecules, whose runs had their own cutoff and k-meshes, with no correction. The electrons' responses are plain r²SCAN's. The spectrum is of independent electrons on a finer mesh, with the empty bands raised by HSE06's shift. Tauc's line is fitted where α is 30,000 to 200,000 per cm, and no gap is given where it ends well below the cells' lowest transitions. The index is at 633 nm, from ε∞ in a finite field, with that spectrum's dispersion.", "check_against_measurements": {"summary": "Against measurements on dense films and bulk glasses of oxides and oxynitrides, this method's mean error, and its root-mean-square error in a change, were: density 1% low and 5% (45 cases); Young's modulus 18% low and 21% (29 cases); index 1% high and 3% (34 cases); dielectric constant κ 3% low and 37% (76 cases); Tauc gap 13% low and 23% (31 cases, and 1 with no value). Over amorphous materials of all sorts, they were 1% high and 2% for 50 bond lengths, and 1% high and 13% for 53 coordination numbers. No formation energy or thermal conductivity was compared.", "properties": {"density": {"bar": "met", "least_change_taken_as_resolved": "12%"}, "Young's modulus": {"bar": "missed, with an error in a change of 21% (23% among films), against a bar of 11% and 64% for predicting no change", "least_change_taken_as_resolved": "26%"}, "refractive index": {"bar": "missed, with an error in a change of 4.1% among films, against a bar of 3.5% and 19% for predicting no change", "least_change_taken_as_resolved": "7%"}, "dielectric constant κ": {"bar": "missed, with an error in a change of 37% (45% among films), against a bar of 15% and 90% for predicting no change", "least_change_taken_as_resolved": "57%"}, "Tauc gap": {"bar": "missed, with an error in a change of 23%, against a bar of 9% and 39% for predicting no change", "least_change_taken_as_resolved": "26%"}, "mean bond length": {"bar": "missed, with an error in a change of 2.7% among films, against a bar of 2% and 22% for predicting no change", "least_change_taken_as_resolved": "4%"}, "mean coordination number": {"bar": "missed, with an error in a change of 13% (15% among films), against a bar of 10% and 69% for predicting no change", "least_change_taken_as_resolved": "17%"}}}, "density_g_per_cm3": {"mean": 2.7, "standard_error": 0.024, "cells": 6}, "youngs_modulus_gpa": {"mean": 60.77, "standard_error": 2.905, "cells": 6}, "refractive_index": {"mean": 1.53, "standard_error": 0.007, "cells": 4}, "static_dielectric_constant": {"mean": 5.843, "standard_error": 0.121, "cells": 4}, "tauc_gap_ev": {"mean": 5.366, "standard_error": 0.106, "cells": 4}, "mean_coordination": {"mean": 4.402, "standard_error": 0.029, "cells": 6}, "mean_bond_length_angstrom": {"mean": 1.942, "standard_error": 0.003, "cells": 6}, "formation_energy_ev_per_atom": {"mean": -2.639, "standard_error": 0.01, "cells": 6}, "reuss_lower_bound_on_youngs_modulus_gpa": 55.334, "neighbours": {"Al": {"O": {"number": 4.0, "median_distance_angstrom": 1.748}}, "Ge": {"O": {"number": 4.206, "median_distance_angstrom": 1.771}}, "Na": {"O": {"number": 5.162, "median_distance_angstrom": 2.42}}, "O": {"Al": {"number": 0.156, "median_distance_angstrom": 1.748}, "Ge": {"number": 0.397, "median_distance_angstrom": 1.771}, "Na": {"number": 1.061, "median_distance_angstrom": 2.42}, "Si": {"number": 1.308, "median_distance_angstrom": 1.628}}, "Si": {"O": {"number": 4.026, "median_distance_angstrom": 1.628}}}, "spectrum": {"note": "Near and below the gap it includes the defect states that so fast a quench leaves.", "photon_energy_ev": [4.4, 4.9, 5.4, 5.9, 6.4, 6.9, 7.4, 7.9, 8.4], "epsilon_2": [0.0, 0.01, 0.039, 0.065, 0.147, 0.318, 0.417, 0.626, 0.789]}, "notes_on_the_results": {"remarks": ["HSE06's highest filled and lowest empty levels at Γ, which may be a defect's, lie 4.70, 4.92, 4.37, 4.49 eV apart in the cells. It puts the six levels on each side of the gap 1.21 eV further apart, on average, than r²SCAN does.", "Tauc's line is fitted to the cells' mean r²SCAN spectrum of independent electrons, raised by that much, where α is 30,000 to 200,000 cm⁻¹. α first reaches 10,000 cm⁻¹ at 5.65 eV and 100,000 cm⁻¹ at 7.55 eV.", "The cells' own indices are 1.535, 1.540, 1.508, 1.534, and those cells' mean density is 2.688 g/cm³."]}, "run_times": ["melt and quench on the learned potential PET-MAD-S 1.6 (with VASP's single points, to correct its pressure), 6 runs (98 to 102 atoms): 3,719 to 7,764 s each on 4 vCPUs (AMD EPYC, Intel Xeon).", "r²SCAN+rVV10 relaxation in VASP, 6 runs (98 to 102 atoms): 538 to 2,276 s each on 16 vCPUs (AMD EPYC, Intel Xeon).", "r²SCAN response to a field in VASP, 4 runs (98 to 102 atoms): 989 to 1,624 s each on 16 vCPUs (AMD EPYC, Intel Xeon).", "r²SCAN+rVV10 force constants in VASP, 4 runs (98 to 102 atoms): 736 to 1,202 s each on 16 vCPUs (AMD EPYC, Intel Xeon).", "r²SCAN+rVV10 elastic constants in VASP, 6 runs (98 to 102 atoms): 1,299 to 2,147 s each on 16 vCPUs (AMD EPYC, Intel Xeon).", "HSE06 levels in VASP, 4 runs (98 to 102 atoms): 195 to 409 s each on 16 vCPUs (AMD EPYC).", "r²SCAN optical spectrum in VASP, 4 runs (98 to 102 atoms): 697 to 1,074 s each on 16 vCPUs (AMD EPYC, Intel Xeon).", "r²SCAN response to a field in VASP (again, by damped steps, as the Born charges had missed their sum rule) (101 atoms): 2,657 s on 16 vCPUs (AMD EPYC)."]}